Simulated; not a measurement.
{"formula": "Sc3Ni2PdGa3", "space_group": "P-62m", "property": "electric field gradients and quadrupole couplings", "method": {"name": "r²SCAN", "program": "our DFT code", "known_error": "In our tests on 74 crystals, 83 quadrupole couplings of various elements lay typically 10% from the measured ones, and within 25% four times in five, though small ones can be far off."}, "notes": ["The gradients are for atoms at rest. Vzz is the tensor's principal value of largest size. A coupling is the size of eQVzz/h, for the isotope's tabulated quadrupole moment Q (Stone, IAEA, INDC(NDS)-0833, 2021).", "The gradient at Pd is what is left of large parts that cancel. In our repeats of gradients over 0.3 × 10²¹ V/m² that passed our other checks, our DFT code's and VASP's sizes differed by over a quarter at 3 of 36 sites of Pd and 12 of 55 of Pt.", "The gradient at Ni is less sure than the known error says. In our repeats of gradients over 0.3 × 10²¹ V/m² that passed our other checks, our DFT code's and VASP's sizes differed by over a quarter at 17 of 48 sites of Ni and 12 of 44 of Ir, against 4% of all others."], "caution": "Some of these results are doubtful; see the notes after them.", "structure": {"cell": {"a": 7.049, "c": 3.349}, "sites": [["Sc", "3f", 0.4019, 0, 0], ["Ni", "2d", "1/3", "2/3", 0.5], ["Pd", "1a", 0, 0, 0], ["Ga", "3g", 0.7188, 0, 0.5]], "relaxed_in": "r²SCAN", "starting_structure": "a calculated one from the Open Quantum Materials Database"}, "values": {"sites": {"Sc": {"Vzz_1e21_V_per_m2": 1.31, "asymmetry": 0.42, "isotope": "45Sc", "quadrupole_coupling_size_MHz": 6.99, "highest_NQR_line_MHz": 1.47}, "Ni": {"Vzz_1e21_V_per_m2": 7.98, "asymmetry": 0.0, "isotope": "61Ni", "quadrupole_coupling_size_MHz": 31.3, "highest_NQR_line_MHz": 15.6}, "Pd": {"Vzz_1e21_V_per_m2": 4.71, "asymmetry": 0.0, "isotope": "105Pd", "quadrupole_coupling_size_MHz": 75.1, "highest_NQR_line_MHz": 22.5}, "Ga": {"Vzz_1e21_V_per_m2": -5.62, "asymmetry": 0.91, "Vzz_axis": "at right angles to c", "isotope": "69Ga", "quadrupole_coupling_size_MHz": 23.3, "highest_NQR_line_MHz": 13.1}}}, "ground_state": {"method": "r²SCAN", "program": "our DFT code", "energy_above_hull_meV_per_atom": 18, "magnetic_order": "none"}, "notes_on_the_results": {"notes": ["By Löwdin's projections, Ga's p orbital along the axis of Vzz holds 1.00 electrons, and the two across it 0.82 each on average. These counts move charge from anions to cations, so they compare only between sites with like neighbours, and to about 0.03 electron. In our tests an imbalance of under 0.2 electron followed the gradient poorly.", "At Sc, Ni and Pd, a coarser mesh of k-points may change the gradient by up to a quarter, or by 0.04 × 10²¹ V/m² where it is small.", "Where the asymmetry is near 1, Vzz's sign and axis say little."]}, "run_times": {"this_property": ["Our DFT code, r²SCAN single point with electric field gradients (9 atoms, 3,456 k-points): 28 s on 16 vCPUs (AMD EPYC).", "Our DFT code, r²SCAN single point with electric field gradients (9 atoms, 1,539 k-points): 48 s on 4 vCPUs (AMD EPYC).", "Our DFT code, r²SCAN single point (9 atoms, 735 k-points): 36 s on 4 vCPUs (AMD EPYC).", "Together these used 13 vCPU-minutes."]}}